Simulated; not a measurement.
{"formula": "Sc3SeS2", "space_group": "Immm", "property": "relaxed structure and formation energy", "method": {"name": "r²SCAN", "program": "dft", "known_error": "On compounds other than oxides and halides in our tests, it missed measured formation enthalpies by 0.06 eV per atom and volumes by 1.6% on average. Its competing phases and elements may have used any of our builds. Put on one zero, their energies agreed within 0.13 meV per atom in nine of ten, but about one magnetic run in fifty ended in another state."}, "notes": ["A learned potential took the relaxation's first steps, and DFT finished it. No distortion of lower symmetry was looked for, except any that an order of spins or orbitals brings, so the crystal may be unstable against one.", "The hull is built from a list of measured and predicted phases of these elements, in the same method. Most of those were relaxed by a learned potential and then loosely by DFT, which in a few left the potential's cell as it was.", "In our tests the cohesive energies of 22 transition metals missed by 0.4 eV per atom on average, and a compound carries its elements' errors in proportion.", "The states at the Fermi level are averaged over about 0.1 eV.", "A label such as Sc1 counts that element's sites, in the structure's order.", "The formation energy is relative to hcp Sc (ferromagnetic in r²SCAN, unlike the real metal; the moments lower that metal by about 40 meV per Sc atom), trigonal Se and orthorhombic S₈.", "Our list of phases has no other structure of this formula, so none was compared."], "structure": {"cell": {"a": 3.742, "b": 5.292, "c": 11.253}, "sites": [["Sc", "2a", 0, 0, 0], ["Sc", "4i", 0, 0, 0.3193], ["Se", "2d", 0.5, 0, 0.5], ["S", "4j", 0.5, 0, 0.1632]], "relaxed_in": "r²SCAN", "before_relaxation": {"source": "a calculated one from the Alexandria database", "space_group": "Immm", "cell": {"a": 3.759, "b": 5.29, "c": 11.279}, "sites": [["Sc", "2a", 0, 0, 0], ["Sc", "4i", 0, 0, 0.319], ["Se", "2d", 0.5, 0, 0.5], ["S", "4j", 0.5, 0, 0.163]]}}, "values": {"formation_energy_eV_per_atom": -1.999, "energy_above_hull_meV_per_atom": 53, "cohesive_energy_eV_per_atom": 5.42, "band_gap_eV": 0.0, "states_at_fermi_level_per_eV_per_atom": 0.53, "unenhanced_sommerfeld_coefficient_mJ_per_K2_per_mol_of_atoms": 1.24, "density_g_per_cm3": 4.14, "volume_Å3_per_atom": 18.57, "magnetic_order": "none", "dimensions_of_bonding": 3, "is_polar": false, "nearest_neighbours_Å": {"Sc–S": 2.57, "Sc–Se": 2.65}, "neighbours": {"Sc1": "4 S at 2.62 Å, 2 Se at 2.65 Å and 2 Sc at 3.59 Å [ScS₄Se₂ octahedron]", "Sc2": "4 S (2 at 2.57 and 2 at 2.65 Å), 2 Se at 2.76 Å and 5 Sc (1 at 3.59 and 4 at 3.60 Å) [ScS₄Se₂ octahedron, angles 85 to 94°]", "Se": "6 Sc (2 at 2.65 and 4 at 2.76 Å)", "S": "6 Sc (2 at 2.57, 2 at 2.62 and 2 at 2.65 Å)"}, "lowest_mixture_of_other_formulas": [{"formula": "Sc2SeS", "space_group": "P6_3/mmc", "share_of_atoms": 0.667, "formation_energy_eV_per_atom": -2.017, "structure_is_by_analogy": true}, {"formula": "ScS", "space_group": "P6_3/mmc", "share_of_atoms": 0.333, "formation_energy_eV_per_atom": -2.123, "structure_is_by_analogy": true}], "energy_above_that_mixture_meV_per_atom": 53}, "notes_on_the_results": {"notes": ["Through its 2 Se and 4 S, each Sc shares edges with 12 Sc, and corners with 6 Sc (Sc–S/Se–Sc 172 to 180°).", "The relaxed crystal is itself among the listed phases, one from Alexandria.", "No lower state came from starting with parallel or opposed spins."]}, "run_times": {"relaxation_and_ground_state": ["The learned potential PET-MAD, first guess at the structure, which DFT may not use (6 atoms): 11 s on 4 vCPUs (AMD EPYC).", "r²SCAN single point, 11 runs: from 7 s (6 atoms, 320 k-points, light settings) to 23 s (12 atoms, 160 k-points, spin-polarised, light settings) on 4 vCPUs, summing to 2.2 min.", "r²SCAN single point, 2 runs (12 atoms, spin-polarised, light settings): 9 s (200 k-points) and 11 s (216 k-points) on 16 vCPUs (AMD EPYC).", "r²SCAN relaxation (6 atoms, 320 k-points, 5 steps): 13 s on 4 vCPUs (Intel Xeon).", "r²SCAN single point with band energies (6 atoms, 432 k-points, bands at 327 k-points): 8 s on 16 vCPUs (AMD EPYC).", "Together these used 18 vCPU-minutes."]}}